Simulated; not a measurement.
{"subject": "2H-MoTe₂ with I on 2.08% of the Te sites (5.4×10²⁰ cm⁻³)", "series": ["Dopants on 2.08% of the Te sites of 2H-MoTe₂ (5.4×10²⁰ cm⁻³)", "I on Te in 2H-MoTe₂"], "host": {"name": "2H-MoTe₂", "space_group": "P6_3/mmc", "conventional_vectors_ang": {"a": [3.542, 0.0, 0.0], "b": [-1.771, 3.068, 0.0], "c": [0.0, 0.0, 14.181]}, "about": "Its lattice was relaxed beforehand in our DFT code, with r²SCAN+rVV10. It's the bulk layered crystal, and not a monolayer. Where the cell has several layers, only one holds a dopant.", "conduction_edge_at": "0.58 of the way from Γ to K", "valence_edge_at": "Γ"}, "cell": {"about": "One neutral dopant in a periodic cell with the undoped lattice, so the dopants form an ordered array, all of them substitutional, with no pairs, clusters or compensating defects. It doesn't show whether so much can be dissolved, or how much of it would be active in a real sample. In particular, one neutral dopant can't form a negative DX centre by taking another's electron.", "formula": "Mo24Te47I", "nearest_dopants_apart_ang": 12.3, "vectors_ang": [[0.0, 12.271, 0.0], [-10.627, 6.135, 0.0], [0.0, 0.0, 14.181]]}, "structure": {"method": "r²SCAN+rVV10 in VASP 6.6.1 (our patched build), on a k-mesh of 3×3×3, through Γ, with our own optimiser. PBEsol first relaxed 6 starts with no symmetry in a cell of 72 atoms: the dopant on its site, with its neighbours moved out or in, with a bond broken in either of two ways, and shaken. r²SCAN+rVV10 then relaxed the lowest few there, each with the symmetry that it nearly had, and the best once more with no symmetry and a bond stretched. A form with less symmetry is taken only if it's lower by about 0.03 eV. In r²SCAN+rVV10, a dopant whose valence differs from the replaced atom's began with a moment, and unless one is given lost it, or was lower without it. A hybrid's own relaxation, which wasn't run, might trap a carrier that this leaves free.", "site": "Te site, beside 3 Mo", "point_group": "3m", "keeps_the_site's_symmetry": true, "dopant's_move_ang": 0.04, "bonds_ang": ["Mo 2.763", "Mo 2.763", "Mo 2.763"], "the_replaced_atom's_bonds_ang": ["Mo 2.722", "Mo 2.722", "Mo 2.722"], "atoms_near_the_dopant_ang": ["I 0.000 0.000 0.000", "Mo 0.000 2.078 1.822", "Mo -1.799 -1.039 1.822", "Mo 1.799 -1.039 1.822", "Te -1.781 3.089 0.027", "Te 3.565 -0.002 0.027", "Te 1.781 3.089 0.027", "Te -1.785 -3.087 0.027", "Te -3.566 -0.002 0.027", "Te 1.784 -3.087 0.027", "Te 0.000 0.000 3.600", "Te 0.000 2.045 -3.462", "Te -1.771 -1.023 -3.462", "Te 1.771 -1.022 -3.462"]}, "lattice_strain": {"no_result": "It's left out, as this cell's k-mesh is too coarse. "}, "bands": {"method": "Each method is a self-consistent run in VASP 6.6.1 (our patched build) on the structure above, with a Gaussian smearing of 0.08 eV and no spin–orbit coupling. Our own script unfolds its orbitals by projecting them on the host's Bloch states. A doped cell's band edge is where most of the weight of the host's edge state has gone, so the dopant's own states may lie in the gap beyond it. Where the dopant splits degenerate states, an edge or valley is the mean of those that fold onto one k-point of the cell. Changes are from the same cell with no dopant, and an edge's own shift is against the mean potential at the cores of the host's atoms beyond the dopant's neighbours. A share on an atom is that of the weight within all the atoms' spheres. Carriers count as free where over half of their orbital (or 35%, if that gives a whole number of them) lies on the host's few states nearest the edge, or nearly all on its nearest dozen, and the edge itself holds some. Two filled orbitals that share one such state evenly count as one. The plane waves reach 330 eV, with the PAW files I_GW, Mo_sv and Te_GW. The undoped host's Fermi surface for that many carriers comes from fine k-meshes of its primitive cell, in the same method, at 0 K, and gives the rigid bands' values. The unfolded band's shift and slope at 2 pairs of k-points then give the values with the dopant, and those with the same carriers in a uniform background in its place. Those points lie away from the array's Bragg planes, on HSE06's surface for the nearest of 0.5, 1, 2 or 3 carriers in the cell. An ordered array also slows an orbital just by mixing in the host's states that it folds nearby, as a random alloy wouldn't. So the slope is divided by that which the same mixture of up to 14 of the nearest would have in the rigid bands. The Fermi level and the edges keep the array's repulsion between those states, except among nearly level ones, whose mean is taken. The optical mass is ne²/ε₀ωp², with ωp unscreened, so a measured plasma edge lies lower by about √ε∞. It has no enhancement by phonons. None of these functionals has the carriers' dynamical screening, which narrows a real doped crystal's gap, and only the hybrid has part of their exchange. The absorption edge is the lowest vertical transition that the carriers don't block, whether or not it's allowed, with no excitons or band tails. The band that holds no carriers is taken to shift as its edge does. The array folds host states near the conduction edge onto each other, and the dopant's self-consistent potential mixes them. The scattering potential is the root-mean-square matrix element between those that first become nearly level, about 0.02 eV from the edge and 0.59 Å⁻¹ apart, times the cell's volume. Where a second band is nearly level at the same wavevector, the mean includes the element with it too, which may be zero by symmetry. In the Born approximation the rate of scattering between them goes as its square. It isn't a mobility, and says nothing of scattering between other states. It's left out where the dopant mixes them strongly with further levels.", "known_error": "The masses missed our check against measured plasma energies: for 10 pairs of host and dopant, HSE06's median error was 32%, and the meta-GGAs' 19 to 34%. In HSE06, Mo in In₂O₃ got no mass, and counts as a miss. P in Ge was within 1%, Sn in In₂O₃ about 10% too light, C in GaAs 45% too heavy, and Nb in SrTiO₃ 65% too light. Two labs' masses for Al in ZnO themselves differ by a factor of 1.8. The rise of the absorption edge, or of the Fermi level over the valence edge, missed our check: for 10 donors in oxides and GaN, HSE06's was always above the measured one, by a median of 0.24 eV, or 82%, and the meta-GGAs' by 0.23 to 0.29 eV. It had the right order in 39 of the 41 pairs of one lab's samples that differ by over 0.05 eV. The gap's narrowing by carriers missed our check: for Si in β-Ga₂O₃ and Zn in GaAs, HSE06 gave only about 12% of that inferred from measurements, and the meta-GGAs about 5%. In our tests on F in ZnO and Al in Si, a cutoff of 620 eV with finer grids moved the meta-GGAs' change of gap, Fermi level and mass by at most 1%. For Al in 54 atoms of Si, a finer k-mesh moved HSE06's by 3%, 1% and under 1%. The array's shape matters. For 147 dopants in two shapes of cell, scaled to one concentration, r²SCAN's change of gap differed by a median of 0.012 eV (28% of it), and for one in ten by over 0.04 eV, or more than its own size. Between two shapes of cell, for 120 donors and acceptors in r²SCAN, the dopant's effect on the Fermi level differed by a median of 0.006 eV (2% of its depth), and for one in ten by over 0.04 eV (9%). Its effect on the mass differed by under 4% of the mass for nine in ten. ", "r²SCAN, a meta-GGA": {"k_mesh": "3×3×3, through Γ", "spin": "It was started with a moment, and lost it.", "outcome": "Each dopant gives 1 free electron to the host's conduction band, or 5.4×10²⁰ cm⁻³.", "undoped_gap_eV": 0.878, "gap_change_eV": -0.027, "conduction_edge": {"shift_eV": -0.047, "weight_kept_percent": 93, "on_the_dopant_percent": 1.7, "split_between": [{"shift_eV": -0.057, "weight_percent": 82}, {"shift_eV": 0.032, "weight_percent": 8}]}, "valence_edge": {"shift_eV": -0.02, "weight_kept_percent": 99, "on_the_dopant_percent": 0.1}, "next_valleys": [{"band": "conduction", "at": "K", "from_the_edge_when_undoped_eV": 0.139, "change_eV": 0.031}, {"band": "valence", "at": "K", "from_the_edge_when_undoped_eV": 0.071, "change_eV": -0.006}], "free_electrons": {"with_the_dopant": {"optical_mass_in_electron_masses": 0.62, "unscreened_plasma_energy_eV": 1.1}, "undoped_in_a_uniform_background": {"gap_change_eV": -0.002, "fermi_level_above_the_conduction_edge_eV": 0.127, "optical_mass_in_electron_masses": 0.597, "unscreened_plasma_energy_eV": 1.12}, "undoped_with_rigid_bands": {"fermi_level_above_the_conduction_edge_eV": 0.126, "optical_mass_in_electron_masses": 0.601, "optical_mass_by_axis": {"across c": 0.615, "along c": 0.574}, "unscreened_plasma_energy_eV": 1.11}, "rigid_bands'_change_with_spin_orbit_coupling": {"fermi_level's_depth_eV": -0.005, "optical_mass_percent": 2}}, "band_at_the_fermi_surface": {"slope_over_the_undoped_band's": 0.97, "at_each_pair_of_k_points": [0.98, 0.96], "with_only_the_seven_nearest_put_down_to_the_array": 0.95, "with_the_array's_own_slowing": 0.88, "weight_kept_percent": 75, "on_the_dopant_percent": 2.1, "mostly_in_its_shell": "p", "on_the_replaced_atom_when_undoped_percent": 0.5}, "scattering_potential_for_electrons_eV_ang3": 24.0, "notes": ["It's given no Fermi level with the dopant, since in such layered cells the sampled k-points often disagree with the cell's own k-mesh. Its mass rests on the same points, and so is uncertain.", "It may also have a state with a moment, as another method does. Their energies weren't compared."]}, "TASK, a meta-GGA made for band gaps": {"k_mesh": "3×3×3, through Γ", "spin": "It was started with a moment, and the array's moments are all parallel. An edge's level is the two spins' mean.", "outcome": "Each dopant gives 1 free electron to the host's conduction band, or 5.4×10²⁰ cm⁻³.", "moment_bohr_magnetons": {"cell": 0.82, "in_the_dopant's_sphere": 0.01, "in_its_neighbours'": 0.89}, "undoped_gap_eV": 1.085, "conduction_edge": {"note": "It isn't well defined, since the dopant spreads its weight over levels that lie well apart.", "split_in_the_majority_spin_between": [{"shift_eV": -0.141, "weight_percent": 39}, {"shift_eV": -0.013, "weight_percent": 55}]}, "valence_edge": {"shift_eV": -0.018, "weight_kept_percent": 99, "on_the_dopant_percent": 0.1, "minority_spin_over_majority_eV": 0.038}, "next_valleys": [{"band": "conduction", "at": "K", "from_the_edge_when_undoped_eV": 0.027, "change_eV": null}, {"band": "valence", "at": "K", "from_the_edge_when_undoped_eV": 0.038, "change_eV": -0.004}], "free_electrons": {"undoped_in_a_uniform_background": {"gap_change_eV": -0.008, "fermi_level_above_the_conduction_edge_eV": 0.074, "absorption_edge's_rise_eV": 0.066, "optical_mass_in_electron_masses": 0.711, "unscreened_plasma_energy_eV": 1.02}, "undoped_with_rigid_bands": {"fermi_level_above_the_conduction_edge_eV": 0.073, "absorption_edge's_rise_eV": 0.072, "optical_mass_in_electron_masses": 0.722, "optical_mass_by_axis": {"across c": 0.599, "along c": 1.22}, "unscreened_plasma_energy_eV": 1.02, "states_at_the_fermi_level_per_eV_cm3": 1.2e+22}}, "notes": ["We couldn't follow the unfolded band at the sampled k-points, where the dopant mixes strongly with it or another band crosses it, so it's given no Fermi level or mass."]}, "LAK, a meta-GGA made for gaps and bonding": {"k_mesh": "3×3×3, through Γ", "spin": "It was started with a moment, and the array's moments are all parallel. An edge's level is the two spins' mean.", "outcome": "Each dopant gives 1 free electron to the host's conduction band, or 5.4×10²⁰ cm⁻³.", "moment_bohr_magnetons": {"cell": 0.78, "in_the_dopant's_sphere": 0.01, "in_its_neighbours'": 0.87}, "undoped_gap_eV": 0.942, "gap_change_eV": -0.022, "conduction_edge": {"shift_eV": -0.044, "weight_kept_percent": 87, "on_the_dopant_percent": 1.4, "split_in_the_majority_spin_between": [{"shift_eV": -0.114, "weight_percent": 58}, {"shift_eV": 0.017, "weight_percent": 28}, {"shift_eV": 0.061, "weight_percent": 9}], "minority_spin_over_majority_eV": 0.054}, "valence_edge": {"shift_eV": -0.021, "weight_kept_percent": 99, "on_the_dopant_percent": 0.1, "minority_spin_over_majority_eV": 0.039}, "next_valleys": [{"band": "conduction", "at": "K", "from_the_edge_when_undoped_eV": 0.172, "change_eV": 0.026}, {"band": "valence", "at": "K", "from_the_edge_when_undoped_eV": 0.025, "change_eV": -0.007}], "free_electrons": {"undoped_in_a_uniform_background": {"gap_change_eV": 0.001, "fermi_level_above_the_conduction_edge_eV": 0.126, "optical_mass_in_electron_masses": 0.598, "unscreened_plasma_energy_eV": 1.12}, "undoped_with_rigid_bands": {"fermi_level_above_the_conduction_edge_eV": 0.125, "optical_mass_in_electron_masses": 0.601, "optical_mass_by_axis": {"across c": 0.608, "along c": 0.587}, "unscreened_plasma_energy_eV": 1.11, "states_at_the_fermi_level_per_eV_cm3": 6.9e+21}}, "notes": ["We couldn't follow the unfolded band at the sampled k-points, where the dopant mixes strongly with it or another band crosses it, so it's given no Fermi level or mass."]}, "no_result": {"HSE06": "It wasn't run in this cell."}}, "run_times": ["PBEsol relaxation of a doped cell in VASP, 6 runs (72 atoms): 598 to 1,807 s each on 8 vCPUs (AMD EPYC, Intel Xeon).", "r²SCAN+rVV10 relaxation of a doped cell in VASP, 3 runs (72 atoms): 1,675 to 6,633 s each on 32 vCPUs (AMD EPYC, Intel Xeon).", "r²SCAN bands of the doped cell in VASP, 2 runs (72 atoms): 1,770 to 1,872 s each on 32 vCPUs (AMD EPYC).", "r²SCAN bands of the undoped cell in VASP (72 atoms): 851 s on 32 vCPUs (AMD EPYC).", "r²SCAN bands of the undoped cell with carriers in a uniform background in VASP (72 atoms): 1,184 s on 32 vCPUs (AMD EPYC).", "TASK bands of the doped cell in VASP (72 atoms): 3,690 s on 32 vCPUs (AMD EPYC).", "TASK bands of the undoped cell in VASP (72 atoms): 773 s on 32 vCPUs (AMD EPYC).", "TASK bands of the undoped cell with carriers in a uniform background in VASP (72 atoms): 868 s on 32 vCPUs (AMD EPYC).", "LAK bands of the doped cell in VASP (72 atoms): 2,337 s on 32 vCPUs (Intel Xeon).", "LAK bands of the undoped cell in VASP (72 atoms): 603 s on 32 vCPUs (AMD EPYC).", "LAK bands of the undoped cell with carriers in a uniform background in VASP (72 atoms): 709 s on 32 vCPUs (AMD EPYC).", "r²SCAN+rVV10 stress of the doped cell in VASP (72 atoms): 3,715 s on 32 vCPUs (Intel Xeon).", "r²SCAN+rVV10 stress of the undoped cell in VASP (72 atoms): 2,081 s on 32 vCPUs (Intel Xeon)."]}